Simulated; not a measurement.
{"formula": "Cs5S2F", "space_group": "C2/c", "property": "orbital make-up of the electronic states", "method": {"name": "r²SCAN+rVV10, with Löwdin's projections of the states", "program": "our DFT code", "known_error": "In our tests on 61 crystals, our DFT code and VASP agreed within 0.05 eV on a centre and 1 point on a share nine times in ten, but another choice of orbitals often changes a share by 10 to 60% of itself, and typically moves a centre by 0.1 eV, or by 0.3 for an early metal's d and 0.7 for a metal's p."}, "notes": ["Our DFT code projects the states on free atoms' orbitals, made orthogonal by Löwdin's method, and our own script averages over energy, so counts and shares are approximate.", "A shell's centre is the mean energy of the middle 80% of its filled states, over all its element's atoms, and its marks are the means around their 10% and 90% points. Its count includes its share of the bonds, so a formally empty shell has one too.", "What a shell has below the lowest energy that is counted, as in the 2s bands of N, O and F, is left out, so its count can be short.", "Energies are from the valence-band top, and states are counted down to −12 eV, or −17 for Cs 5p. A shell may have gaps between its marks, so its centre is a mean and needn't be a level. Weight in a distant band can pull a mark far out, and the centre too.", "The shares of the highest filled and the lowest empty state are means over any states that are degenerate with them. Those within 0.3 eV can differ, since a flatter band nearby can outweigh that state.", "The empty d shell of Cs isn't projected on, so the other atoms' shares take in part of that weight.", "These states are calculated without spin–orbit coupling, which would split Cs 5p.", "The remaining notes are on the crystal's structure and ground state.", "The gap in r²SCAN+rVV10 is typically 20 to 30% too narrow, by our tests."], "caution": "Some of these results are doubtful; see the notes after them.", "structure": {"cell": {"a": 17.999, "b": 8.202, "c": 7.936, "beta": 92.74}, "sites": [["Cs", "4e", 0, 0.0276, 0.25], ["Cs", "8f", 0.091, 0.3529, 0.9631], ["Cs", "8f", 0.2284, 0.0447, 0.2937], ["S", "8f", 0.106, 0.2457, 0.5364], ["F", "4c", 0.25, 0.25, 0]], "relaxed_in": "r²SCAN+rVV10", "starting_structure": "a calculated one from the Alexandria database"}, "values": {"filled_shells": {"Cs 5p": {"electrons_per_atom": 5.9, "centre_eV": -8.38, "lower_mark_eV": -9.0, "upper_mark_eV": -7.9}, "S 3p": {"electrons_per_atom": 5.4, "centre_eV": -0.31, "lower_mark_eV": -0.6, "upper_mark_eV": -0.1}, "F 2p": {"electrons_per_atom": 5.9, "centre_eV": -3.54, "lower_mark_eV": -4.3, "upper_mark_eV": -3.2}}, "shares_within_0.3_eV_of_the_valence_band_top_percent": {"S 3p": 91, "the rest": 9}, "shares_within_0.3_eV_of_the_conduction_band_bottom_percent": {"S 3p": 3, "the rest": 97}, "shares_of_the_highest_filled_state_percent": {"S 3p": 93, "the rest": 7}, "shares_of_the_lowest_empty_state_percent": {"S 3p": 1, "the rest": 99}}, "ground_state": {"method": "r²SCAN+rVV10", "program": "our DFT code", "energy_above_hull_meV_per_atom": 11, "magnetic_order": "none"}, "notes_on_the_results": {"notes": ["The highest energy at which Cs 5p holds most of the states is −7.70 eV, and the next band begins 3.85 eV above that.", "The rest of the states lies in shells that aren't named, such as most elements' outer s, or in no orbital, as between the atoms. At the conduction-band bottom it is so large that the named shells are a poor description. Most metals' empty p shells aren't projected on, so their neighbours' counts and shares take in part of that weight."]}, "run_times": {"this_property": ["Our DFT code, r²SCAN+rVV10 single point with density of states (16 atoms, 4×4×4 k-mesh, 448-point k-mesh for the density of states): 87 s on 16 vCPUs (Intel Xeon)."]}}